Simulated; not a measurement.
{"formula": "Ca3Al2TiSi3O13F2", "space_group": "P-1", "property": "Bader charges", "method": {"name": "r²SCAN, with Bader's analysis of the density", "program": "our DFT code", "known_error": "In our tests on over 100 crystals, our DFT code's and VASP's mean charges of an element differed by 0.01 e in the median, and by about 0.3 e at most, in perchlorates, where our DFT code's match a calculation with all the electrons."}, "notes": ["Sites are numbered by element in the order of the structure's list, and are given only where an element's atoms differ by 0.05 e or more.", "A Bader charge is not an oxidation state: in a salt it's usually smaller, and in an alloy it also counts how the atoms share the space.", "Our own script averages the atoms' charges, and gives any maximum of the density on a bond between two like atoms of a non-metal or metalloid to those atoms.", "The remaining notes are on the crystal's structure and ground state.", "In a wide-gap oxide of Ti, V, Nb, Ta, Mo or W, the gap in r²SCAN is typically 0 to 15% below the measured edge of absorption, by our tests."], "structure": {"cell": {"a": 5.369, "b": 6.97, "c": 14.681, "alpha": 83.85, "beta": 87.11, "gamma": 75.56}, "sites": [["Ca", "2i", 0.1133, 0.4738, 0.7746], ["Ca", "2i", 0.2191, 0.1965, 0.5541], ["Ca", "2i", 0.4421, 0.142, 0.1128], ["Al", "2i", 0.3334, 0.1678, 0.335], ["Al", "2i", 0.3336, 0.6683, 0.3356], ["Ti", "1a", 0, 0, 0], ["Ti", "1c", 0, 0.5, 0], ["Si", "2i", 0.0882, 0.9767, 0.767], ["Si", "2i", 0.2476, 0.6871, 0.5611], ["Si", "2i", 0.4221, 0.6451, 0.1107], ["O", "2i", 0.004, 0.1853, 0.6998], ["O", "2i", 0.0421, 0.184, 0.4136], ["O", "2i", 0.0997, 0.2264, 0.0222], ["O", "2i", 0.1192, 0.0326, 0.8707], ["O", "2i", 0.1235, 0.1568, 0.2357], ["O", "2i", 0.2111, 0.5126, 0.1082], ["O", "2i", 0.2173, 0.6362, 0.4568], ["O", "2i", 0.2975, 0.4983, 0.914], ["O", "2i", 0.3285, 0.4791, 0.629], ["O", "2i", 0.3534, 0.8454, 0.039], ["O", "2i", 0.377, 0.8465, 0.7429], ["O", "2i", 0.4529, 0.7002, 0.2139], ["O", "2i", 0.4582, 0.8213, 0.5647], ["F", "2i", 0.2458, 0.4405, 0.3121], ["F", "2i", 0.4215, 0.8958, 0.3587]], "relaxed_in": "r²SCAN", "starting_structure": "a calculated one from the Materials Project"}, "values": {"mean_charges_e": {"Ca": 1.64, "Al": 2.62, "Ti": 2.4, "Si": 3.31, "O": -1.59, "F": -0.91}, "charges_of_unlike_sites_e": {"O1": -1.66, "O2": -1.67, "O3": -1.19, "O4": -1.53, "O5": -1.66, "O6": -1.55, "O7": -1.67, "O8": -1.53, "O9": -1.66, "O10": -1.55, "O11": -1.67, "O12": -1.66, "O13": -1.67}, "mean_basin_volumes_Å3": {"Ca": 11.6, "Al": 3.1, "Ti": 6.7, "Si": 2.8, "O": 14.3, "F": 11.2}}, "ground_state": {"method": "r²SCAN", "program": "our DFT code", "energy_above_hull_meV_per_atom": 4, "magnetic_order": "none"}, "run_times": {"this_property": ["Our DFT code, r²SCAN single point with Bader charges (48 atoms, 80 k-points): 39 s on 16 vCPUs (AMD EPYC)."]}}